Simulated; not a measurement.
{"formula": "Rb4K2Fe2O5", "space_group": "C2/m", "property": "infrared spectrum", "method": {"name": "r²SCAN+U (U = 2.5 eV on Fe), from the harmonic vibrations at Γ and the Born charges, with those charges from Berry phases, and with the electronic permittivity in HSE06", "program": "dft", "known_error": "In our tests of r²SCAN on 200 measured infrared and Raman lines of 41 crystals, half of the frequencies were within 1.6% and nine in ten within 7%, soft ones worst, but no intensity was compared with a measurement; none of those tests was on a magnet."}, "notes": ["In our tests HSE06's electronic permittivity was 5% below the measured one in MnO, and 7 to 25% below PBEsol+U's in four oxides.", "By symmetry, the optical modes are 9Ag + 9Bg, seen in Raman spectra alone; and 7Au + 11Bu, seen in infrared spectra alone.", "Only a few kinds of bond are examined in naming a mode's motion, so it may also stretch others.", "The lines are at their harmonic, transverse frequencies. Stability away from Γ wasn't calculated. Intensities are areas, averaged over directions and for a mole of the formula as it's written. A relative one has the largest as 100, and is null where symmetry forbids the line. Brackets give the direction of the field that is absorbed. Only the main shares of the kinetic energy are given.", "The remaining notes are on the crystal's structure and ground state.", "In our tests on oxides, the gap in r²SCAN with a U missed measured ones by 0.5 eV on average, and was about as often too wide as too narrow.", "r²SCAN+U can choose the wrong magnetic order, or give one to a crystal that really has none."], "values": {"infrared_active_lines": 18, "strongest_line_cm-1": 585, "its_intensity_km_per_mol": 1192, "total_intensity_km_per_mol": 4172, "highest_polar_longitudinal_frequency_cm-1": 706, "lines": [{"frequency_cm-1": 40, "symmetry": "Bu (⊥ b)", "relative_intensity": 3, "raman_active": false, "kinetic_energy": "O 76%", "motion": "bends Fe₂O₅ groups"}, {"frequency_cm-1": 46, "symmetry": "Bg", "relative_intensity": null, "raman_active": true, "kinetic_energy": "Rb 95%"}, {"frequency_cm-1": 54, "symmetry": "Bu (⊥ b)", "relative_intensity": 2, "raman_active": false, "kinetic_energy": "Rb 87%"}, {"frequency_cm-1": 61, "symmetry": "Bg", "relative_intensity": null, "raman_active": true, "kinetic_energy": "Rb 72%"}, {"frequency_cm-1": 64, "symmetry": "Ag", "relative_intensity": null, "raman_active": true, "kinetic_energy": "Rb 96%"}, {"frequency_cm-1": 65, "symmetry": "Au (∥ b)", "relative_intensity": 6, "raman_active": false, "kinetic_energy": "Rb 80%"}, {"frequency_cm-1": 66, "symmetry": "Bu (⊥ b)", "relative_intensity": 0, "raman_active": false, "kinetic_energy": "Rb 81%"}, {"frequency_cm-1": 90, "symmetry": "Ag", "relative_intensity": null, "raman_active": true, "kinetic_energy": "Rb 91%"}, {"frequency_cm-1": 90, "symmetry": "Bg", "relative_intensity": null, "raman_active": true, "kinetic_energy": "Rb 46%, O 32%, Fe 21%"}, {"frequency_cm-1": 94, "symmetry": "Ag", "relative_intensity": null, "raman_active": true, "kinetic_energy": "Rb 91%"}, {"frequency_cm-1": 95, "symmetry": "Bu (⊥ b)", "relative_intensity": 8, "raman_active": false, "kinetic_energy": "Rb 47%, K 36%, O 16%"}, {"frequency_cm-1": 110, "symmetry": "Au (∥ b)", "relative_intensity": 2, "raman_active": false, "kinetic_energy": "Rb 45%, K 35%"}, {"frequency_cm-1": 117, "symmetry": "Bg", "relative_intensity": null, "raman_active": true, "kinetic_energy": "Rb 48%, O 30%"}, {"frequency_cm-1": 123, "symmetry": "Ag", "relative_intensity": null, "raman_active": true, "kinetic_energy": "K 39%, Fe 38%"}, {"frequency_cm-1": 124, "symmetry": "Bu (⊥ b)", "relative_intensity": 12, "raman_active": false, "kinetic_energy": "Rb 43%, Fe 30%, O 17%"}, {"frequency_cm-1": 134, "symmetry": "Bg", "relative_intensity": null, "raman_active": true, "kinetic_energy": "K 64%, Rb 17%"}, {"frequency_cm-1": 151, "symmetry": "Au (∥ b)", "relative_intensity": 9, "raman_active": false, "kinetic_energy": "O 87%", "motion": "bends Fe₂O₅ groups"}, {"frequency_cm-1": 152, "symmetry": "Bg", "relative_intensity": null, "raman_active": true, "kinetic_energy": "O 45%, K 34%"}, {"frequency_cm-1": 154, "symmetry": "Bu (⊥ b)", "relative_intensity": 15, "raman_active": false, "kinetic_energy": "Fe 41%, K 36%"}, {"frequency_cm-1": 155, "symmetry": "Ag", "relative_intensity": null, "raman_active": true, "kinetic_energy": "K 45%, Fe 44%"}, {"frequency_cm-1": 177, "symmetry": "Bu (⊥ b)", "relative_intensity": 10, "raman_active": false, "kinetic_energy": "K 61%, Fe 19%"}, {"frequency_cm-1": 182, "symmetry": "Au (∥ b)", "relative_intensity": 13, "raman_active": false, "kinetic_energy": "K 37%, O 28%, Fe 23%"}, {"frequency_cm-1": 195, "symmetry": "Bg", "relative_intensity": null, "raman_active": true, "kinetic_energy": "O 52%, K 24%, Fe 19%"}, {"frequency_cm-1": 202, "symmetry": "Bg", "relative_intensity": null, "raman_active": true, "kinetic_energy": "K 52%, O 38%"}, {"frequency_cm-1": 204, "symmetry": "Bu (⊥ b)", "relative_intensity": 29, "raman_active": false, "kinetic_energy": "O 72%, Fe 22%", "motion": "bends Fe₂O₅ groups"}, {"frequency_cm-1": 204, "symmetry": "Au (∥ b)", "relative_intensity": 0, "raman_active": false, "kinetic_energy": "O 92%", "motion": "bends Fe₂O₅ groups"}, {"frequency_cm-1": 219, "symmetry": "Ag", "relative_intensity": null, "raman_active": true, "kinetic_energy": "O 79%, Fe 16%", "motion": "bends Fe₂O₅ groups"}, {"frequency_cm-1": 243, "symmetry": "Bu (⊥ b)", "relative_intensity": 27, "raman_active": false, "kinetic_energy": "O 76%, Fe 17%", "motion": "bends Fe₂O₅ groups"}, {"frequency_cm-1": 247, "symmetry": "Ag", "relative_intensity": null, "raman_active": true, "kinetic_energy": "O 78%, Fe 21%", "motion": "bends Fe₂O₅ groups"}, {"frequency_cm-1": 267, "symmetry": "Au (∥ b)", "relative_intensity": 13, "raman_active": false, "kinetic_energy": "O 86%", "motion": "bends Fe₂O₅ groups"}, {"frequency_cm-1": 280, "symmetry": "Ag", "relative_intensity": null, "raman_active": true, "kinetic_energy": "Fe 64%, O 34%", "motion": "stretches Fe–O symmetrically"}, {"frequency_cm-1": 567, "symmetry": "Bu (⊥ b)", "relative_intensity": 70, "raman_active": false, "kinetic_energy": "O 87%", "motion": "stretches Fe–O"}, {"frequency_cm-1": 578, "symmetry": "Bg", "relative_intensity": null, "raman_active": true, "kinetic_energy": "O 73%, Fe 26%", "motion": "stretches Fe–O antisymmetrically"}, {"frequency_cm-1": 585, "symmetry": "Au (∥ b)", "relative_intensity": 100, "raman_active": false, "kinetic_energy": "O 75%, Fe 25%", "motion": "stretches Fe–O antisymmetrically"}, {"frequency_cm-1": 614, "symmetry": "Ag", "relative_intensity": null, "raman_active": true, "kinetic_energy": "O 91%", "motion": "stretches Fe–O symmetrically"}, {"frequency_cm-1": 683, "symmetry": "Bu (⊥ b)", "relative_intensity": 29, "raman_active": false, "kinetic_energy": "O 94%", "motion": "stretches Fe–O antisymmetrically"}]}, "structure": {"cell": {"a": 6.903, "b": 11.776, "c": 6.854, "beta": 90.56}, "sites": [["Rb", "4g", 0, 0.2421, 0], ["Rb", "4i", 0.3336, 0, 0.6815], ["K", "4h", 0, 0.2213, 0.5], ["Fe", "4i", 0.1978, 0, 0.195], ["O", "2a", 0, 0, 0], ["O", "8j", 0.2048, 0.3626, 0.712]], "relaxed_in": "r²SCAN+U (U = 2.5 eV on Fe)", "starting_structure": "a calculated one from the Open Quantum Materials Database"}, "ground_state": {"method": "r²SCAN+U", "program": "dft", "energy_above_hull_meV_per_atom": 0, "magnetic_order": "antiferromagnetic"}, "notes_on_the_results": {"notes": ["The Born charges, as means over directions and each element's atoms, are 1.16 for Rb, 1.13 for K, 1.09 for Fe and −1.82 for O. A line's dipole needn't follow from the mean Born charges, since their principal values run from −0.73 to 2.10 for Fe and from −3.13 to −0.51 for O."]}, "run_times": {"this_property": ["r²SCAN+U finite-difference Γ-point phonons with their ground state (26 atoms, 36 k-points, spin-polarised): 5.4 min on 16 vCPUs (AMD EPYC).", "r²SCAN+U single point with Berry-phase polarisation, 23 runs (26 atoms, 75 k-points, spin-polarised): 14 s to 2.6 min each on 16 vCPUs, summing to 24 min.", "HSE06 single point (26 atoms, 8 k-points, spin-polarised): 5.7 min on 16 vCPUs (AMD EPYC).", "HSE06 DFPT permittivity and Born charges with their ground state (26 atoms, 8 k-points, further k-points of its own for the field's response, spin-polarised): 11 min on 32 vCPUs (Intel Xeon).", "Together these used 15 vCPU-hours."]}}